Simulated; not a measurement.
{"formula": "TiCo6Ga5", "space_group": "Cmmm", "property": "magnetocrystalline anisotropy and orbital moments", "method": {"name": "r²SCAN with spin–orbit coupling, in the projected form, by second variation, summed by tetrahedra, without the spins' canting", "program": "dft", "known_error": "On 20 ferromagnetic metals in our tests, given their measured structures and orders, it had the measured easy direction for 16 and the anisotropy constant within a factor of two for 10, but another order can reverse its sign. r²SCAN has no unique form for spins that can tilt. On 60 random magnets with small cells, in the DFT code but with smearing, older PAW data and coarser k-meshes, the spin–orbit part in its multicollinear form, which we trust less, differed from the projected form's by a median of 21%, and had the other sign for 6."}, "notes": ["The anisotropy is for 0 K, and includes the dipolar energy. We haven't tested the orbital moments against measurements.", "The remaining notes are on the crystal's structure and ground state.", "r²SCAN puts the magnetic metals Cr, Fe and Co too low in energy beside many of their compounds, so one that has been made can seem unstable, most of all where that element is among its competing phases.", "r²SCAN can give a metal moments that are too large, or that the real one lacks, and can choose the wrong order."], "values": {"anisotropy_constant_MJ_per_m3": 0.039, "anisotropy_energy_meV_per_magnetic_atom": 0.0059, "easy_axis": "b", "hard_axis": "c", "direction_is_clear_of_the_k_point_error": false, "orbital_moments_μB": {"spins along b": {"Co1": 0.031, "Co2": 0.038}, "spins along a": {"Co1": 0.036, "Co2": 0.035}}}, "structure": {"cell": {"a": 4.105, "b": 12.33, "c": 5.632}, "sites": [["Ti", "2a", 0, 0, 0], ["Co", "4l", 0, 0.5, 0.2553], ["Co", "8n", 0, 0.1675, 0.2514], ["Ga", "2d", 0, 0, 0.5], ["Ga", "4i", 0, 0.336, 0], ["Ga", "4j", 0, 0.3336, 0.5]], "relaxed_in": "r²SCAN", "starting_structure": "a calculated one from the Alexandria database"}, "ground_state": {"method": "r²SCAN", "program": "dft", "energy_above_hull_meV_per_atom": 5, "magnetic_order": "antiferromagnetic"}, "notes_on_the_results": {"notes": ["In the calculated order, spins are opposed in all of the Co1–Co1 pairs at 2.76 Å and in all of the Co2–Co2 pairs at 2.80 Å. An element's sites are numbered as they come in the structure. The real crystal's pattern can be another.", "Spin–orbit coupling is added to the collinear state by second variation. In r²SCAN the spin moments within atomic spheres are Co1 ±0.90, Co2 ±0.90 μB.", "The easiest direction comes out as b. Spins along a cost 0.0059 meV per magnetic atom more, and along c, the hardest, 0.0315. The barrier between the first two is K = 0.039 MJ/m³, to within about 0.052 from the k-points and how they are summed. K is too near its error, so which direction is easier isn't settled.", "In meV per magnetic atom, the energy along a less that along b is made of +0.0057 from spin–orbit coupling in second variation with smearing, +0.0002 from removing the smearing and +0.0000 from the dipolar fields between the atoms (without a sample's shape). Half the change in each element's spin–orbit energy is Ti −0.0002, Co +0.0063, Ga +0.0000. That splits what two elements cause together equally between them, and would add up to the first part if second order were exact.", "Orbital moments are means over a site's atoms, projected on orthogonalised (Löwdin) atomic orbitals, in second variation, and positive where parallel to the atom's spin.", "The dipolar part is summed over the spin density of the run without spin–orbit coupling. It leaves out each atom's field on itself, taking an atom to be all the points that lie nearest to it.", "In its projected form, r²SCAN sees the spin density only along the direction that is being tested, so a tilt of the spins away from that direction has no exchange field. Symmetry lets the spins cant when they lie along some of these directions. The projected form leaves out the energy of that canting, which can exceed the whole anisotropy, and reverse its sign.", "The finest k-mesh has 8,748 points. The directions' energies are summed on it by tetrahedra, which have no smearing but converge more slowly with the k-mesh. The density, the spin and orbital moments and the elements' shares have a Gaussian smearing of 0.1 eV. The PAW data and the cutoff, of 561 eV, are the defaults of the DFT code."]}, "run_times": {"this_property": ["r²SCAN single point (12 atoms, 324 k-points, spin-polarised): 23 s on 8 vCPUs (Intel Xeon).", "NumPy and SciPy, dipolar sum over the spin density: 3 s on 8 vCPUs (Intel Xeon).", "r²SCAN single point with force-theorem magnetic anisotropy, continued from the converged state, 2 runs (12 atoms, 324 k-points, spin-polarised): 4.0 min (2,592-point k-mesh for the non-self-consistent bands) and 11 min (8,748-point k-mesh for the non-self-consistent bands) on 8 vCPUs (Intel Xeon).", "Together these used 2.0 vCPU-hours."]}}